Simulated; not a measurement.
{"formula": "KLaTe2", "space_group": "R-3m", "property": "phonon spectrum", "method": {"name": "harmonic phonons by finite displacements in r²SCAN+rVV10", "program": "The DFT code for the forces and phonopy 4.13 for the interpolation, with our own scripts for the force constants and sums", "known_error": "In our tests of r²SCAN on insulators without moments, the highest optical frequency at Γ, without any longitudinal shift, was typically 1.3% from the measured one (91 crystals) and the entropy at 298 K 1.2% (62), with nine in ten within about 6 and 4%, but one soft polar mode was 30% too low."}, "notes": ["The force constants are from frozen waves at 8 distinct wavevectors, on a superlattice that is at least 18 Å across.", "The LO–TO splitting is from Born charges and ε∞ found by perturbation theory with r²SCAN.", "The optical frequencies at Γ are without the shift of the longitudinal modes.", "The sums over the modes are given whether or not the crystal survives to each temperature, and leave out anharmonicity and thermal expansion.", "An instability between the calculated wavevectors could be missed, as could a weak one to a uniform strain.", "The Debye temperature is that of a Debye spectrum with the same mean frequency, and can lie far from the usual one, which rests on the sound waves.", "The dispersion's lines are in the reciprocal axes of the conventional cell, and run from Γ up to the wave that doubles the primitive cell. A point with * is interpolated, which is least sure for the lowest branches, and can make a real mode imaginary. At ζ = 0 the longitudinal modes have their shift for that direction.", "Wavevectors q are in the reciprocal axes of the conventional cell.", "The values leave out spin–orbit coupling.", "The remaining notes are on the crystal's structure and ground state.", "The gap in r²SCAN+rVV10 is typically 20 to 30% too narrow, by our tests.", "With spin–orbit coupling a gap in r²SCAN+rVV10 is usually too narrow, so it needn't be nearer the real one than the gap without."], "structure": {"cell": {"a": 4.686, "c": 24.219}, "sites": [["K", "3a", 0, 0, 0], ["La", "3b", 0, 0, 0.5], ["Te", "6c", 0, 0, 0.2402]], "relaxed_in": "r²SCAN+rVV10", "starting_structure": "a measured one from the Crystallography Open Database"}, "values": {"has_imaginary_modes": false, "highest_frequency_cm-1": 165, "optical_frequencies_at_gamma_cm-1": [89, 89, 93, 93, 109, 113, 113, 127, 150], "highest_longitudinal_frequency_at_gamma_cm-1": 165, "frequencies_at_zone_boundary_cm-1": {"q = (0, 0, 3/2)": [31, 31, 44, 71, 71, 91, 107, 107, 110, 110, 157, 160], "q = (0, 1/2, 1)": [45, 49, 71, 88, 91, 94, 100, 111, 117, 124, 128, 151], "q = (1/2, 0, 1/2)": [55, 56, 74, 79, 88, 97, 107, 111, 112, 122, 131, 146]}, "dispersion_cm-1": {"(ζ, 0, 0)": {"ζ = 0": [0, 0, 0, 89, 89, 93, 95, 109, 113, 127, 150, 165], "ζ = 3/8*": [51, 53, 71, 74, 90, 99, 108, 108, 112, 124, 130, 152], "ζ = 3/4": [30, 35, 54, 88, 93, 95, 104, 115, 116, 128, 132, 145], "ζ = 9/8*": [29, 35, 43, 71, 81, 98, 106, 107, 111, 122, 148, 157], "ζ = 3/2": [45, 49, 71, 88, 91, 94, 100, 111, 117, 124, 128, 151]}, "(ζ, ζ, 0)": {"ζ = 0": [0, 0, 0, 89, 89, 93, 95, 109, 113, 127, 150, 165], "ζ = 1/6*": [36, 51, 64, 82, 83, 97, 106, 108, 121, 126, 131, 153], "ζ = 1/4": [47, 61, 66, 89, 91, 98, 107, 112, 121, 122, 129, 140], "ζ = 1/3*": [54, 69, 70, 83, 90, 103, 103, 120, 121, 122, 130, 133], "ζ = 1/2": [45, 49, 71, 88, 91, 94, 100, 111, 117, 124, 128, 151]}, "(0, 0, ζ)": {"ζ = 0": [0, 0, 0, 89, 89, 93, 93, 109, 113, 113, 148, 164], "ζ = 3/8*": [11, 11, 15, 84, 84, 98, 98, 106, 113, 113, 149, 164], "ζ = 3/4*": [21, 21, 29, 78, 78, 100, 103, 103, 112, 112, 152, 163], "ζ = 9/8*": [28, 28, 40, 73, 73, 94, 106, 106, 111, 111, 155, 161], "ζ = 3/2": [31, 31, 44, 71, 71, 91, 107, 107, 110, 110, 157, 160]}}, "density_of_states": {"bin_width_cm-1": 10, "percent_of_modes": [0, 0, 1, 3, 6, 6, 5, 6, 11, 9, 12, 14, 15, 3, 5, 3, 0]}, "mean_frequency_cm-1": 97, "mean_frequency_by_element_cm-1": {"K": 110, "La": 100, "Te": 88}, "debye_temperature_of_the_mean_frequency_K": 185, "widest_gap_cm-1": 0, "zero_point_energy_meV_per_atom": 18.0, "vibrational_free_energy_meV_per_atom": {"50 K": 17, "100 K": 9, "200 K": -21, "298 K": -64, "600 K": -237, "1000 K": -528}, "vibrational_entropy_J_per_K_mol_atoms": {"50 K": 8.2, "100 K": 20.6, "200 K": 36.3, "298 K": 46.0, "600 K": 63.3, "1000 K": 76.0}, "isochoric_heat_capacity_J_per_K_mol_atoms": {"50 K": 13.7, "100 K": 21.0, "200 K": 23.9, "298 K": 24.4, "600 K": 24.8, "1000 K": 24.9}, "isochoric_specific_heat_at_298_K_J_per_g_K": 0.226, "mean_on_site_force_constant_N_per_m": {"K": 29, "La": 94, "Te": 65}, "rms_displacement_along_one_axis_at_298_K_Å": {"K": 0.144, "La": 0.109, "Te": 0.114}, "rms_displacement_along_one_axis_at_0_K_Å": {"K": 0.065, "La": 0.039, "Te": 0.042}, "rms_displacement_by_axis_at_298_K_Å": {"K": {"c": 0.134, "perpendicular to c": 0.149}, "La": {"c": 0.123, "perpendicular to c": 0.101}, "Te": {"c": 0.117, "perpendicular to c": 0.113}}}, "ground_state": {"method": "r²SCAN+rVV10", "program": "dft", "energy_above_hull_meV_per_atom": 0, "magnetic_order": "none"}, "notes_on_the_results": {"notes": ["The zone's boundary is listed only where a wave doubles the cell. The softest mode there has 59% of its kinetic energy on Te and 41% on La, and moves the atoms mostly perpendicular to c. La moves furthest.", "The spectrum has no gap wider than 6 cm⁻¹."]}, "run_times": {"this_property": ["r²SCAN+rVV10 single point, 7 runs (4 atoms, 256 k-points): 8 to 29 s each on 4 vCPUs (AMD EPYC), summing to 2.6 min.", "r²SCAN+rVV10 single point, 27 runs: from 11 s (8 atoms, 128 k-points) to 32 s (16 atoms, 64 k-points) on 16 vCPUs (AMD EPYC), summing to 10 min.", "r²SCAN DFPT permittivity and Born charges with their ground state (4 atoms, 108 k-points, further k-points of its own for the field's response): 37 s on 4 vCPUs (AMD EPYC).", "phonopy, phonon spectrum and thermal properties from given force constants (4 atoms): 2 s on 4 vCPUs (AMD EPYC).", "phonopy, phonon density of states from given force constants (4 atoms): 1 s on 4 vCPUs (AMD EPYC).", "phonopy, phonon dispersion from given force constants (4 atoms): 2 s on 4 vCPUs (AMD EPYC).", "Together these used 2.9 vCPU-hours."]}}